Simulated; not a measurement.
{"formula": "Sc3AsSe2", "space_group": "Immm", "property": "surface energy and work function", "of": {"face": "(0 0 1)", "termination": "Se, with Sc at 0.14 Å beneath it as cut"}, "method": {"name": "r²SCAN on a slab", "program": "dft", "known_error": "In our r²SCAN tests, work functions were 0.2 eV too low on average and up to 0.7 (37 faces of 16 crystals), and five elements' mean surface energies within 21% of measurement; compounds' are untested."}, "notes": ["The surface stress is rough: in our test on one face of a metal, it went from 0.8 to 1.9 N/m with the mesh and the thickness.", "The cut breaks 19.0 Sc–Se (2.80 Å) bonds per nm², for the two new faces together.", "The slab is bare and stoichiometric. A learned potential (PET-OMat) chose its cut and starting positions, from which r²SCAN relaxed it. A reconstruction may have been missed, and no other thickness was tried."], "structure": {"cell": {"a": 3.866, "b": 5.447, "c": 11.658}, "sites": [["Sc", "2a", 0, 0, 0], ["Sc", "4i", 0, 0, 0.3431], ["As", "2d", 0.5, 0, 0.5], ["Se", "4j", 0.5, 0, 0.1691]], "relaxed_in": "r²SCAN", "starting_structure": "a calculated one from the Alexandria database", "slab": {"atoms": 18, "thickness_A": 17.5, "surface_cell": {"a": 3.87, "b": 5.45, "gamma": 90.0}}}, "values": {"surface_energy_J_per_m2": 0.86, "work_function_eV": 2.92, "tensile_surface_stress_averaged_over_directions_N_per_m": 1.0, "outer_atoms_move_out_from_slab_middle_A": {"Se": 0.08}}, "ground_state": {"method": "r²SCAN", "program": "dft", "energy_above_hull_meV_per_atom": 6, "magnetic_order": "none"}, "run_times": {"this_property": ["The learned potential PET-OMat, first guess at the structure, which DFT may not use (6 atoms): 11 s on 4 vCPUs (AMD EPYC).", "The learned potential PET-OMat, screening and relaxations of candidate slabs, 3 runs (at most 112 atoms): from 22 s (1 face) to 1.8 min (14 faces) on 16 vCPUs (AMD EPYC), summing to 2.7 min.", "r²SCAN relaxation in a fixed cell, 4 runs (cell with vacuum): from 20 s (18 atoms, 70 k-points, 4 steps) to 69 s (36 atoms, 30 k-points, 6 steps) on 16 vCPUs (AMD EPYC), summing to 3.0 min.", "r²SCAN single point, 8 runs: from 18 s (6 atoms, 14×14×14 k-mesh) to 87 s (36 atoms, 63 k-points, cell with vacuum) on 16 vCPUs (AMD EPYC), summing to 4.8 min.", "Together these used 2.8 vCPU-hours.", "These runs were for 4 cuts of its faces together."]}}